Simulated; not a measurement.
{"fragment": "SiHI2", "formula": "SiHI2", "covered_by": "Cl*, 10 in the cell, or 8.0 a nm²", "face": "tetragonal WSi₂(112)", "about": "Part of a network of reactions for the thermal atomic layer deposition of WSi2 on itself. The slab was cut from the crystal at rev-vdW-DF2's lattice (a = 3.226, c = 7.858 Å), and is 8.4 Å thick, with its lowest 57% of atoms held and Si outermost. In rev-vdW-DF2 it had the lowest surface energy of 19 endings of 9 low-index faces that aren't polar, each in its smallest cell, at chemical potentials midway between those of the film's equilibria with its two neighbouring solids. In rev-vdW-DF2's tests of this slab with Cl, CO and an adatom, a finer k-mesh than the energies' moved an energy of adsorption by up to 0.005 eV (0.3%), a wider cell (where the site was the same) by 0.04 eV (2.4%), and more held layers by 0.09 eV (5.5%), where the percentages are of those energies' mean size. Its outer atoms shift off their symmetric places, in patterns that lie within 0.02 eV a cell of one another. The film is taken to be this form of the crystal, though it may grow in another, or be amorphous.", "method": "Plane-wave PAW DFT in our DFT code. rev-vdW-DF2 made the structures and vibrations, from starts that learned potentials proposed, and r²SCAN+rVV10, optB88-vdW and RPBE are single points on those structures. optB88-vdW is close kin to rev-vdW-DF2, so their agreement shows little. RPBE has no dispersion, so it binds large fragments too weakly, to the slab and to each other. A star marks what is adsorbed. Energies are electronic, with no zero-point energy unless they say so. PET-MAD ran with D3 dispersion. The slab is W24Si60, with its lowest 48 atoms held, in a cell of 1.24 nm² by 25 Å, with a dipole correction. Its k-mesh is 2×2 shifted for structures and 3×3 for energies, which are extrapolated from a Gaussian smearing of 0.2 eV. Each energy had a search for lower electronic states. rev-vdW-DF2's also tested for a magnet, and the other methods have spin only where it found one. In a bond or a structure the slab's atoms are marked (s) and the layer's (l), and z is from the slab's highest atom under the layer alone. Atoms count as bonded within 1.22 times the sum of their covalent radii plus 0.1 Å, and hollows of different stacking aren't told apart. Wavenumbers are with the slab held still, so by the reduced mass the stretch of a bond to one of its atoms is too low, by up to about half where that atom is much the lighter. The layer is held still too, so the stretch of a heavy atom's bond to one of its light atoms can be several times too low. The layer's copies are spectators, and whatever the equation names is added to them. Every structure has that same count, which stay whole on the slab but are arranged anew, and its energy is taken against the layer alone, as its own search arranged it, which needn't be the lowest way. What is added can squeeze the spectators into the rest of a small cell, which can cost more than on a wide face at this coverage. Only a metal atom that is added, bare or in a complex, may bond to spectators, and not if one of its ligands is their like. Any other bond to one counts as another species, and so as another step. Whether such a layer would form, or last at a process's temperature, isn't tested here.", "the_layer_alone_in_rev-vdW-DF2": {"copies_by_their_bonds": {"Cl to 1 Si": 9, "Cl to 1 Si and 1 W": 1}, "it_rebuilds_the_face": "It moves atoms of the slab by up to about 1.8 Å."}, "known_errors": ["Against 9 binding energies of H, O and small molecules on Ru, Rh and Ir, derived from measurements, the mean absolute error was 0.33 eV (29% of the mean size) in rev-vdW-DF2, 0.49 (43%) in r²SCAN+rVV10, 0.33 (29%) in optB88-vdW and 0.29 (25%) in RPBE. In rev-vdW-DF2, all of them were too strong. RPBE's error is mostly that of NH₃ and two alkanes, which it binds too weakly or not at all. In rev-vdW-DF2, 7 differences between them of over 0.2 eV (0.61 on average) were 25% off, and 100% had the right sign. So rev-vdW-DF2 missed our pass mark (0.2 eV and 25%, with differences under 50% off and 85% right in sign). Trends between faces are barely tested. No measured case had a halogen, a precursor or a large ligand, or was on Mo or a compound.", "That check is of clean faces. Among spectators only two values were checked, water's binding among O on Ru and CO's barrier to burning among O on Rh (with 0.44 of a layer, against the measured 0.5), and the mean absolute error was 0.18 eV (20% of the mean size) in rev-vdW-DF2, 0.33 (37%) in r²SCAN+rVV10, 0.18 (21%) in optB88-vdW and 0.27 (30%) in RPBE. These are too few for a pass.", "A lower arrangement may exist. A fragment that is no step's reactant has seldom had such a start.", "Of 161 random states and tops on covered faces, a search twice as long from another seed found one lower by over 0.1 eV for 29 (18%), by 1.12 eV at most, and only a higher one for 25. It found one for 1 of the 2 that had none.", "In 14 random cases with no spin in the narrower cells, VASP's r²SCAN+rVV10 gave the saddles' heights over their two ends within 0.008 eV of this program's on average (1.0% of their mean size), and 0.04 eV at worst."], "search": "The learned potential PET-MAD relaxed 124 starts, and then 64 changes to the lowest. Some were set aside, as it bonded to a spectator (18 starts); a spectator rose out of contact with the slab (15 starts); one of the slab's atoms left its site (9 starts); it broke up (6 starts). Another learned potential relaxed the lowest again. DFT relaxed 5 of the proposed structures.", "reaction": "2 HI(g) + SiH4(g) → SiHI2* + 2.5 H2(g)", "its_energy_eV": {"covered": {"rev-vdW-DF2": -1.19, "r²SCAN+rVV10": -1.23, "optB88-vdW": -1.27, "RPBE": 0.58, "range": "1.85 eV, 173% of their mean size (0.08 eV without RPBE)", "signs": "differ, but only by RPBE's"}, "clean": {"rev-vdW-DF2": -2.7, "r²SCAN+rVV10": -2.84, "optB88-vdW": -2.8, "RPBE": -1.79}}, "rise_from_the_clean_face_eV": {"rev-vdW-DF2": 1.52, "r²SCAN+rVV10": 1.61, "optB88-vdW": 1.53, "RPBE": 2.37, "range": "0.85 eV, 48% of their mean size (0.09 eV without RPBE)", "signs": "agree"}, "in_rev-vdW-DF2": {"bonded": "Si to 1 Si", "bonded_on_the_clean_face": "Si to 1 Si", "bonds_to_the_slab_Å": {"Si2–Si(s)": [2.43]}, "own_bonds_Å": {"I1–Si2": 2.48, "Si2–H3": 1.49, "Si2–I4": 2.47}, "bader_charge_e": 0.03, "bader_charges_e": {"I1": -0.42, "Si2": 1.49, "H3": -0.61, "I4": -0.43}, "work_function_eV": {"the_layer_alone": 5.57, "with_it": 5.51}, "wavenumbers_cm-1": "38 40 56 61 72 101 219 345 363 654 708 2140", "to_the_nearest_spectators_Å": ["Si2–Cl(l) 3.30", "I4–Cl(l) 3.42", "I1–Cl(l) 3.48"], "structure_Å": "I1 0.00 0.00 3.35; Si2 -1.14 1.06 1.43; H3 -1.13 2.53 1.68; I4 -3.50 0.39 1.69; Si(s) -0.67 0.64 -0.92; Cl(l) 1.79 2.57 1.61; Cl(l) -6.36 0.99 -0.08; Cl(l) 0.89 -1.54 0.36"}, "doubts": ["Some of these results are doubtful; see the notes after them."], "notes_on_the_results": {"doubts": ["SiHI2*, with the layer, moves an atom of the slab by about 1.88 Å, so it doesn't simply lie on the face as that was cut.", "In rev-vdW-DF2 2 of 5 starts of SiHI2* on the clean face didn't stay as they were. The lowest of those became SiI2* + H*, 0.41 eV below the given state, which may be short-lived."]}, "run_times": ["a search for a fragment's layers with the learned potential PET-MAD (102 atoms): 2,910 s on 16 vCPUs (AMD EPYC).", "anneals by molecular dynamics, and relaxations with a learned potential, and not DFT (94 atoms): 142 s on one shared H100.", "relaxations with a learned potential, and not DFT, 2 runs (94 to 98 atoms): 1 to 2 s each on one shared H100.", "rev-vdW-DF2 relaxation of a slab in our DFT code, 10 runs (94 to 98 atoms): 66 to 366 s each on 16 vCPUs (AMD EPYC, Intel Xeon).", "rev-vdW-DF2 single point on a slab in our DFT code, with a search for lower electronic states, 5 runs (94 to 98 atoms): 21 to 281 s each on 16 vCPUs (AMD EPYC).", "a search for a fragment's poses with the learned potential PET-MAD (88 atoms): 400 s on 16 vCPUs (Intel Xeon).", "a search for a fragment's poses among spectators with the learned potential PET-MAD (98 atoms): 552 s on 16 vCPUs (Intel Xeon).", "r²SCAN+rVV10 single point on a slab in our DFT code, with a search for lower electronic states, 3 runs (94 to 98 atoms): 152 to 280 s each on 16 vCPUs (AMD EPYC, Intel Xeon).", "optB88-vdW single point on a slab in our DFT code, with a search for lower electronic states, 3 runs (94 to 98 atoms): 48 to 126 s each on 16 vCPUs (AMD EPYC, Intel Xeon).", "RPBE single point on a slab in our DFT code, with a search for lower electronic states, 3 runs (94 to 98 atoms): 26 to 113 s each on 16 vCPUs (AMD EPYC, Intel Xeon).", "rev-vdW-DF2 force constants of an adsorbate by finite differences in our DFT code (98 atoms): 261 s on 16 vCPUs (AMD EPYC)."]}